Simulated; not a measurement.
{"formula": "KLiPbF6", "space_group": "P-31c", "property": "band gap", "method": {"name": "HSE06, without phonons or spin–orbit coupling, but for the values that name the coupling", "program": "dft"}, "notes": ["The change that spin–orbit coupling makes to the gap is from HSE06 made self-consistent with it."], "structure": {"cell": {"a": 5.433, "c": 11.491}, "sites": [["K", "2b", 0, 0, 0], ["Li", "2c", "1/3", "2/3", 0.25], ["Pb", "2d", "2/3", "1/3", 0.25], ["F", "12i", 0.0048, 0.3747, 0.1508]], "relaxed_in": "r²SCAN", "starting_structure": "a calculated one from the Alexandria database"}, "values": {"band_gap_eV": 5.72, "gap_type": "direct", "valence_top_at": "Γ", "conduction_bottom_at": "Γ", "least_direct_gap_eV": 5.72, "band_gap_with_spin_orbit_eV": 5.73, "least_direct_gap_with_spin_orbit_eV": 5.73}, "ground_state": {"method": "r²SCAN", "program": "dft", "energy_above_hull_meV_per_atom": 16, "band_gap_eV": 4.45, "band_gap_with_spin_orbit_eV": 4.46, "magnetic_order": "none"}, "notes_on_the_results": {"on_the_method": {"known_error": "In our tests on ten ionic halides to which it gave 4 to 6 eV, HSE06 was 1.1 to 2.6 eV narrower than the measured band gap."}}, "run_times": {"this_property": ["HSE06 single point with band energies (18 atoms, 32 k-points, bands at 1 k-point): 19 s on 16 vCPUs (AMD EPYC).", "HSE06 single point (18 atoms, 18 k-points): 8 s on 16 vCPUs (AMD EPYC).", "HSE06+SOC single point (18 atoms, 18 k-points): 46 s on 16 vCPUs (AMD EPYC).", "Together these used 19 vCPU-minutes."]}}